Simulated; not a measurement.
{"step": "PF3* → PF2* + F*", "face": "NiSi₂(111)", "about": "Part of a network of reactions for the thermal atomic layer deposition of NiSi2 on itself. The slab was cut from the crystal at rev-vdW-DF2's lattice (a = 5.437 Å), and is 10.9 Å thick, with its lowest 50% of atoms held and Si outermost. In rev-vdW-DF2 it had the lowest surface energy of 18 endings of 9 low-index faces that aren't polar, each in its smallest cell, at chemical potentials midway between those of the film's equilibria with its two neighbouring solids. In rev-vdW-DF2's tests of this slab with Cl, CO and an adatom, a finer k-mesh than the energies' moved an energy of adsorption by up to 0.02 eV (2.5%), a wider cell (where the site was the same) by 0.009 eV (1.1%), and more held layers by 0.01 eV (1.2%), where the percentages are of those energies' mean size.", "method": "Plane-wave PAW DFT in our DFT code. rev-vdW-DF2 made the structures and vibrations, from starts that learned potentials proposed, and r²SCAN+rVV10, optB88-vdW and RPBE are single points on those structures. optB88-vdW is close kin to rev-vdW-DF2, so their agreement shows little, and RPBE has no dispersion, so it binds large fragments too weakly. A star marks what is adsorbed. Each fragment is alone in its cell on a clean face, where a film that grows is crowded and rough. Energies are electronic, with no zero-point energy unless they say so. The slab is Ni36Si72, with its lowest 54 atoms held, in a cell of 1.15 nm² by 27.5 Å, with a dipole correction. Its k-mesh is 2×2 shifted for structures and 3×3 shifted for energies, which are extrapolated from a Gaussian smearing of 0.2 eV. Each energy had a search for lower electronic states. rev-vdW-DF2's also tested for a magnet, and the other methods have spin only where it found one. Wavenumbers are with the slab held still, so by the reduced mass the stretch of a bond to one of its atoms is too low, by up to about half where that atom is much the lighter. Reactants and products are each at their lowest found, and apart, from runs that aren't among those timed here. Free molecules and solids were relaxed in rev-vdW-DF2 too, in cells and meshes of their own, and each method has one cutoff for them and the slab. Atoms count as bonded within 1.22 times the sum of their covalent radii plus 0.1 Å, and hollows of different stacking aren't told apart.", "search": "The learned potential PET-MAD began 18 scans and 40 guesses with the bonds half made, and refined the lowest, which it also tried at 24 other places. Another learned potential climbed from 32 copies of the lowest tops. DFT tried 3 of the lowest paths, and a lower one may exist. Moves between sites and conformers are taken to be faster than the step. One calculator jumped between all these structures, which is the likely cause of any warning on its trajectory's energy.", "known_errors": ["Against 15 barriers of small molecules on Ru, Rh, Ir and NiAl, derived from measurements (three are those of functionals that match molecular beams, one of them RPBE), the mean absolute error was 0.41 eV (46% of the mean size) in rev-vdW-DF2, 0.50 (55%) in r²SCAN+rVV10, 0.35 (39%) in optB88-vdW and 0.16 (18%) in RPBE. On average rev-vdW-DF2 put the 7 from the gas 0.56 eV (77%) too low, the 5 splittings on the surface 0.29 eV (31%) too low and the 3 recombinations 0.28 eV (22%) too high. In rev-vdW-DF2, 29 differences between them of over 0.2 eV (0.87 on average) were 58% off, and 86% had the right sign. So rev-vdW-DF2 missed our pass mark (0.2 eV and 25%, with differences under 50% off and 85% right in sign). RPBE met it. Trends between faces are barely tested. No measured case had a halogen, a precursor or a large ligand, or was on Mo or a silicide.", "A random 162 steps were searched again on PET-MAD alone, about three times as hard and from another seed. In rev-vdW-DF2 its top was over 0.1 eV lower (about 14% of a typical barrier) in 24, and that much higher in 11. Only 10 of the lower ones were converged saddles that lead to the products, and those were at most 0.5 eV lower.", "As a test of the program alone, VASP made r²SCAN+rVV10 single points on the same structures for 1099 steps of smaller fragments without spin. Its barriers differed from our DFT code's by a mean 0.004 eV (0.6% of their mean size), and by at most 0.03."], "outcome": "The top is a saddle that was converged on DFT's forces, with a negative curvature along its mode. DFT relaxations from its two sides gave the structures before and after it. Those could stop at 0.05 eV/Å, so either may be a shelf and no true minimum.", "top_above_the_reactants_eV": {"rev-vdW-DF2": 0.73, "r²SCAN+rVV10": 0.81, "optB88-vdW": 0.77, "RPBE": 0.86, "range": "0.13 eV, 16% of their mean size (0.08 eV without RPBE)"}, "top_above_the_free_molecule_eV": {"rev-vdW-DF2": 0.42, "r²SCAN+rVV10": 0.47, "optB88-vdW": 0.4, "RPBE": 1.0, "range": "0.60 eV, 105% of their mean size (0.07 eV without RPBE)", "signs": "agree"}, "reaction_energy_eV": {"rev-vdW-DF2": -0.93, "r²SCAN+rVV10": -1.08, "optB88-vdW": -0.98, "RPBE": -0.94, "range": "0.15 eV, 15% of their mean size (0.15 eV without RPBE)", "signs": "agree"}, "rates": {"about": "By transition-state theory, at kT/h over the highest in free energy of the top and the two sides, with no tunnelling, diffusion or count of equivalent paths. Where two fragments meet, a constant is per site, and is to be multiplied by both coverages. The adsorbate's atoms vibrate harmonically on a rigid slab, with imaginary modes and those under 50 cm⁻¹ raised to that, which understates the entropy of what is loosely bound.", "°C": [200, 300, 400], "forward": {"rev-vdW-DF2_zero_point_change_to_the_top_eV": -0.04, "rev-vdW-DF2_prefactor_over_the_top_at_300_°C_per_s": "1.6e+12", "log10_rate_constant_per_s": {"rev-vdW-DF2": [4.8, 6.1, 7.1], "r²SCAN+rVV10": [3.9, 5.4, 6.5], "optB88-vdW": [4.4, 5.8, 6.8], "RPBE": [3.4, 4.9, 6.0], "range": [1.4, 1.2, 1.1], "range_without_RPBE": [0.9, 0.7, 0.6]}}, "backward": {"rev-vdW-DF2_zero_point_change_to_the_top_eV": -0.02, "rev-vdW-DF2_prefactor_over_the_top_at_300_°C_per_s": "3.0e+12", "log10_rate_constant_per_s": {"rev-vdW-DF2": [-5.1, -2.0, 0.2], "r²SCAN+rVV10": [-7.5, -4.0, -1.5], "optB88-vdW": [-6.0, -2.7, -0.4], "RPBE": [-6.5, -3.2, -0.9], "range": [2.4, 2.0, 1.7], "range_without_RPBE": [2.4, 2.0, 1.7]}}, "from_the_gas": {"about": "Of an ideal gas that is trapped at every collision, and then either leaves or takes this step, on 15 sites a nm².", "collisions_per_site_and_s_at_10_Pa": [8600.0, 7800.0, 7200.0], "log10_chance_per_collision": {"rev-vdW-DF2": [-8.1, -7.1, -6.4], "r²SCAN+rVV10": [-8.5, -7.5, -6.7], "optB88-vdW": [-7.9, -6.9, -6.3], "RPBE": [-14.3, -12.2, -10.8], "range": [6.4, 5.3, 4.5], "range_without_RPBE": [0.6, 0.6, 0.4]}}}, "in_rev-vdW-DF2": {"apart": {"PF3*": "no bond to the slab", "F*": "F to 1 Si", "PF2*": "P to 1 Si"}, "along_the_path": {"before": {"eV_against_the_top_on_the_structures_mesh": -0.7, "parting_P2–F4_Å": 1.6, "bonded": "no bond to the slab"}, "top": {"eV_against_the_top_on_the_structures_mesh": 0.0, "parting_P2–F4_Å": 1.94, "bonded": "F to 1 Si"}, "after": {"eV_against_the_top_on_the_structures_mesh": -1.58, "parting_P2–F4_Å": 3.72, "bonded": "P to 1 Si; F to 1 Si"}}, "at_the_top": {"bonds_to_the_slab_Å": {"F4–Si(s)": [1.89]}, "own_bonds_Å": {"F1–P2": 1.59, "P2–F3": 1.59, "P2–F4": 1.94}, "bader_charge_e": -0.4, "bader_charges_e": {"F1": -0.78, "P2": 1.96, "F3": -0.78, "F4": -0.8}, "work_function_eV": {"clean": 4.74, "with_it": 4.81}, "largest_move_of_a_slab_atom_Å": 0.05, "wavenumbers_cm-1": "207i 5 57 72 99 126 221 233 377 444 770 784", "structure_Å": "F1 0.00 0.00 3.05; P2 0.48 -1.11 2.02; F3 1.04 -2.10 3.13; F4 2.20 -0.24 1.86; Si(s) 2.29 -0.15 -0.03"}}, "notes": ["In RPBE the reactant lies above the free molecule at this structure, so that method's rates here mean little.", "No barrier was sought between the gas and its adsorbed state."], "run_times": ["a search for a fragment's poses with the learned potential PET-MAD (112 atoms): 1,137 s on 16 vCPUs (Intel Xeon).", "a search for a step's saddles with the learned potential PET-MAD (112 atoms): 2,251 s on 16 vCPUs (Intel Xeon).", "rev-vdW-DF2 search for a saddle and its ends in our DFT code, with the learned potential PET-MAD choosing the steps (112 atoms): 894 s on 16 vCPUs (AMD EPYC).", "rev-vdW-DF2 relaxation of a slab in our DFT code (108 atoms): 33 s on 16 vCPUs (AMD EPYC).", "rev-vdW-DF2 single point on a slab in our DFT code, with a search for lower electronic states, 3 runs (108 to 112 atoms): 26 to 538 s each on 16 vCPUs (AMD EPYC).", "r²SCAN+rVV10 single point on a slab in our DFT code, with a search for lower electronic states, 2 runs (108 to 112 atoms): 128 to 374 s each on 16 vCPUs (AMD EPYC).", "optB88-vdW single point on a slab in our DFT code, with a search for lower electronic states, 2 runs (108 to 112 atoms): 47 to 52 s each on 16 vCPUs (AMD EPYC).", "RPBE single point on a slab in our DFT code, with a search for lower electronic states, 2 runs (108 to 112 atoms): 45 to 93 s each on 16 vCPUs (AMD EPYC, Intel Xeon).", "searches for saddles and their ends with a learned potential, and not DFT (112 atoms): 18 s on one shared H100.", "rev-vdW-DF2 force constants of an adsorbate by finite differences in our DFT code (112 atoms): 1,471 s on 16 vCPUs (Intel Xeon)."]}